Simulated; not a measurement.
{"formula": "CaPt2Ge3", "space_group": "C2/m", "property": "relaxed structure and formation energy", "method": {"name": "r²SCAN", "program": "our DFT code", "known_error": "On alloys and other crystals with few anions or none in our tests, it missed measured formation enthalpies by 0.05 eV per atom and volumes by 1.5% on average. Its competing phases and elements may have used any of our builds. Put on one zero, their energies agreed within 0.13 meV per atom in nine of ten, but about one magnetic run in fifty ended in another state."}, "notes": ["A learned potential took the relaxation's first steps, and DFT finished it. No distortion of lower symmetry was looked for, except any that an order of spins or orbitals brings, so the crystal may be unstable against one.", "The values with spin–orbit coupling rest on a further run, with no atom moved. All the others leave it out. In our tests on six compounds, our DFT code and VASP differed by 0.01 eV per atom on average in the coupling's effect on the formation energy.", "The hull is built from a list of measured and predicted phases of these elements, in the same method. Most of those were relaxed by a learned potential and then loosely by DFT, which in a few left the potential's cell as it was.", "In our tests the cohesive energies of 22 transition metals missed by 0.4 eV per atom on average, and a compound carries its elements' errors in proportion.", "The states at the Fermi level are averaged over about 0.1 eV.", "A label such as Ca1 counts that element's sites, in the structure's order.", "The formation energy is relative to fcc Ca, fcc Pt and diamond Ge.", "Our list of phases has no other structure of this formula, so none was compared."], "values": {"formation_energy_eV_per_atom": -0.595, "energy_above_hull_meV_per_atom": 111, "cohesive_energy_eV_per_atom": 4.78, "band_gap_eV": 0.0, "states_at_fermi_level_per_eV_per_atom": 0.32, "unenhanced_sommerfeld_coefficient_mJ_per_K2_per_mol_of_atoms": 0.76, "density_g_per_cm3": 9.6, "volume_Å3_per_atom": 18.68, "magnetic_order": "none", "formation_energy_with_spin_orbit_eV_per_atom": -0.577, "band_gap_with_spin_orbit_eV": 0.0, "states_at_fermi_level_with_spin_orbit_per_eV_per_atom": 0.32, "dimensions_of_bonding": 3, "is_polar": false, "nearest_neighbours_Å": {"Pt–Ge": 2.46, "Ca–Ge": 3.11, "Ca–Pt": 3.14}, "neighbours": {"Ca1": "6 Pt (4 at 3.14 and 2 at 3.15 Å) and 10 Ge (4 at 3.16, 4 at 3.54 and 2 at 3.56 Å)", "Ca2": "9 Ge at 3.11 to 3.51 Å and 6 Pt (2 at 3.33, 2 at 3.38 and 2 at 3.39 Å) [1 more Ge at 3.78 Å]", "Pt1": "6 Ge at 2.54 to 2.71 Å and 3 Ca (1 at 3.15 and 2 at 3.33 Å)", "Pt2": "7 Ge at 2.47 to 2.69 Å, 1 Pt at 2.91 Å and 2 Ca at 3.39 Å", "Pt3": "5 Ge at 2.46 to 2.76 Å, 1 Pt at 2.91 Å and 4 Ca (2 at 3.14 and 2 at 3.38 Å)", "Ge1": "4 Pt (2 at 2.65 and 2 at 2.76 Å), 4 Ge at 2.70 Å and 4 Ca at 3.51 Å [distorted icosahedron]", "Ge2": "4 Pt (2 at 2.55 and 2 at 2.69 Å), 3 Ge (2 at 2.70 and 1 at 2.96 Å) and 3 Ca (1 at 3.11, 1 at 3.46 and 1 at 3.56 Å) [3 more Ge at 3.40 to 3.42 Å]", "Ge3": "4 Pt (1 at 2.47, 1 at 2.59 and 2 at 2.60 Å), 3 Ge (1 at 2.96 and 2 at 3.01 Å) and 2 Ca at 3.16 Å [1 more Ca at 3.78 Å]", "Ge4": "4 Pt (1 at 2.46, 1 at 2.54 and 2 at 2.71 Å), 1 Ge at 2.62 Å and 4 Ca (2 at 3.15 and 2 at 3.54 Å) [1 more Ca at 4.05 Å]", "Ge5": "4 Pt (1 at 2.53, 2 at 2.56 and 1 at 2.58 Å), 3 Ge (1 at 2.62 and 2 at 3.01 Å) and 3 Ca (2 at 3.16 and 1 at 3.40 Å)"}, "lowest_mixture_of_other_formulas": [{"formula": "CaPt2Ge2", "space_group": "P2_1/c", "share_of_atoms": 0.833, "formation_energy_eV_per_atom": -0.848, "structure_is_from": "OQMD"}, {"formula": "Ge", "share_of_atoms": 0.167}], "energy_above_that_mixture_meV_per_atom": 111}, "structure": {"cell": {"a": 16.479, "b": 4.186, "c": 10.157, "beta": 106.33}, "sites": [["Ca", "2a", 0, 0, 0], ["Ca", "4i", 0.1565, 0, 0.7039], ["Pt", "4i", 0.1988, 0, 0.1117], ["Pt", "4i", 0.3545, 0, 0.5631], ["Pt", "4i", 0.4855, 0, 0.2221], ["Ge", "2d", 0, 0.5, 0.5], ["Ge", "4i", 0.0398, 0, 0.3626], ["Ge", "4i", 0.2213, 0, 0.375], ["Ge", "4i", 0.3419, 0, 0.0638], ["Ge", "4i", 0.3712, 0, 0.8237]], "relaxed_in": "r²SCAN", "before_relaxation": {"source": "a calculated one from the Alexandria database", "space_group": "C2/m", "cell": {"a": 16.761, "b": 4.181, "c": 10.418, "beta": 108.17}, "sites": [["Ca", "2a", 0, 0, 0], ["Ca", "4i", 0.1589, 0, 0.7046], ["Pt", "4i", 0.1981, 0, 0.121], ["Pt", "4i", 0.3586, 0, 0.5589], ["Pt", "4i", 0.4791, 0, 0.2149], ["Ge", "2d", 0, 0.5, 0.5], ["Ge", "4i", 0.0352, 0, 0.3563], ["Ge", "4i", 0.2183, 0, 0.3806], ["Ge", "4i", 0.3328, 0, 0.0539], ["Ge", "4i", 0.374, 0, 0.819]]}}, "notes_on_the_results": {"notes": ["No lower state came from starting with parallel spins."]}, "run_times": {"relaxation_and_ground_state": ["The learned potential PET-MAD, first guess at the structure, which DFT may not use (18 atoms): 8 s on 4 vCPUs (AMD EPYC).", "Our DFT code, r²SCAN single point (18 atoms, 36 k-points, spin-polarised): 45 s on 4 vCPUs (Intel Xeon).", "Our DFT code, r²SCAN single point, 4 runs (18 atoms): from 19 s (120 k-points, light settings) to 50 s (288 k-points) on 16 vCPUs (Intel Xeon), summing to 1.9 min.", "Our DFT code, r²SCAN relaxation, 2 runs (18 atoms): 44 s (120 k-points, 8 steps) and 51 s (288 k-points, 5 steps) on 16 vCPUs (Intel Xeon).", "Our DFT code, r²SCAN single point with band energies (18 atoms, 144 k-points, bands at 229 k-points): 75 s on 16 vCPUs (Intel Xeon).", "Our DFT code, r²SCAN single point with density of states (18 atoms, 60 k-points, 480-point k-mesh for the density of states): 11 s on 16 vCPUs (AMD EPYC).", "Our DFT code, r²SCAN+SOC single point with density of states (18 atoms, 60 k-points, 480-point k-mesh for the density of states): 94 s on 16 vCPUs (Intel Xeon).", "Together these used 1.8 vCPU-hours."]}}